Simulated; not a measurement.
{"formula": "HgZn3Te4", "space_group": "Pmn2_1", "property": "lattice thermal conductivity", "of": {"temperature_K": 300}, "method": {"name": "the phonons' Boltzmann equation with three-phonon, four-phonon and isotope scattering, and wave-like tunnelling between branches, on forces from r²SCAN+rVV10", "program": "The DFT code, phono3py 4.13 and FourPhonon 1.3, with our own scripts for the force constants", "known_error": "In our test of r²SCAN near 300 K on 44 crystals that are bonded in three dimensions, it lay typically 13% above single crystals' measured values and 50% above polycrystals', and one in ten was off by a factor of 2."}, "notes": ["Hg and Zn are ordered here on sites with like surroundings, over which a real sample may mix them at random. The conductivity is the ordered model's. Scattering by disorder is left out, so the disordered alloy's may be several times lower, above all where it mixes unlike masses.", "The conductivity is a mean over directions, for the perfect lattice as it is at 0 K, whether or not that survives to this temperature.", "The force constants were fitted to the forces in 86 randomly displaced supercells, with Born charges found by perturbation theory with r²SCAN.", "The strongest bonds set the cubic forces' share, which says little of a loosely held atom.", "The carriers' medians are weighted by the heat that each mode carries, and that of the free path needn't be the product of the other two. These medians follow whichever modes still carry the heat, so more scattering can raise them.", "Branches are counted from the lowest at each wavevector.", "The phonons' mesh has 441 wavevectors, and a listed mode's share of the heat is that of all its equivalent wavevectors together. The modes nearest Γ also stand for the longer waves that the mesh misses, so their shares, and those of the lowest frequencies, depend on the mesh. The four-phonon rates are sampled at random, so the lifetime and share of a mode that is scattered mostly that way can be far off.", "Tunnelling between branches is in the conductivity, and is left out of the shares of the heat and of the medians.", "The grains' walls are taken to scatter every phonon. The values by axis within one grain have the bulk crystal's tunnelling.", "An element's sites are numbered in the order in which the structure lists them.", "Wavevectors q are in the reciprocal axes of the conventional cell.", "The values leave out spin–orbit coupling.", "The remaining notes are on the crystal's structure and ground state.", "Without spin–orbit coupling, a narrow gap in r²SCAN+rVV10 of a compound of Sb, Te, Hg or Tl can be too wide as well as too narrow.", "With spin–orbit coupling a gap in r²SCAN+rVV10 is usually too narrow, so it needn't be nearer the real one than the gap without."], "values": {"conductivity_W_per_m_K": 2.4, "conductivity_by_axis_W_per_m_K": {"a": 2.5, "b": 2.1, "c": 2.7}, "isotopically_pure_conductivity_W_per_m_K": 2.4, "conductivity_in_100_nm_grains_W_per_m_K": 1.4, "conductivity_by_axis_within_one_100_nm_grain_W_per_m_K": {"a": 1.6, "b": 1.1, "c": 1.4}, "frequency_below_which_heat_is_carried_in_100_nm_grains_cm-1": {"50%": 47, "90%": 91}, "percent_of_heat_by_the_lowest_three_branches_in_100_nm_grains": 37, "lattice_thermal_diffusivity_mm2_per_s": 1.8, "isochoric_heat_capacity_MJ_per_m3_K": 1.36, "heat_carriers": {"median_free_path_nm": 71, "median_speed_km_per_s": 1.6, "median_lifetime_ps": 50, "percent_of_heat_capacity_that_carries_half_the_heat": 0.55}, "frequency_below_which_heat_is_carried_cm-1": {"50%": 22, "90%": 79}, "percent_of_heat_by_frequency_cm-1": {"0 to 10": 13, "10 to 20": 29, "20 to 30": 21, "30 to 40": 4, "40 to 50": 7, "50 to 60": 7, "60 to 70": 5, "70 to 80": 6, "80 to 90": 4, "90 to 100": 3, "over 100": 3}, "percent_of_heat_by_branch": {"1": 25, "2": 25, "3": 11, "4": 3, "5": 1, "6": 1, "7 to 48": 35}, "modes_that_carry_the_most_heat": [{"branch": 2, "at": "q = (0, 0, 1/9)", "equivalent_wavevectors": 2, "frequency_cm-1": 8, "speed_km_per_s": 1.6, "lifetime_ps": 640, "percent_of_heat": 4.4}, {"branch": 1, "at": "q = (0, 0, 1/9)", "equivalent_wavevectors": 2, "frequency_cm-1": 8, "speed_km_per_s": 1.5, "lifetime_ps": 520, "percent_of_heat": 3.5}, {"branch": 3, "at": "q = (0, 1/7, 0)", "equivalent_wavevectors": 2, "frequency_cm-1": 22, "speed_km_per_s": 3.2, "lifetime_ps": 90, "percent_of_heat": 3.4}, {"branch": 1, "at": "q = (1/7, 0, 1/9)", "equivalent_wavevectors": 4, "frequency_cm-1": 12, "speed_km_per_s": 1.6, "lifetime_ps": 210, "percent_of_heat": 2.9}, {"branch": 2, "at": "q = (0, 1/7, 1/9)", "equivalent_wavevectors": 4, "frequency_cm-1": 16, "speed_km_per_s": 1.9, "lifetime_ps": 120, "percent_of_heat": 2.5}, {"branch": 2, "at": "q = (1/7, 1/7, 1/9)", "equivalent_wavevectors": 8, "frequency_cm-1": 18, "speed_km_per_s": 1.8, "lifetime_ps": 79, "percent_of_heat": 2.4}, {"branch": 1, "at": "q = (1/7, 0, 0)", "equivalent_wavevectors": 2, "frequency_cm-1": 9, "speed_km_per_s": 1.6, "lifetime_ps": 300, "percent_of_heat": 2.4}, {"branch": 2, "at": "q = (1/7, 0, 0)", "equivalent_wavevectors": 2, "frequency_cm-1": 9, "speed_km_per_s": 1.7, "lifetime_ps": 260, "percent_of_heat": 2.4}], "heat_capacity_weighted_anharmonic_linewidth_percent_of_frequency": 1.6, "cubic_forces_at_classical_thermal_displacements_percent_of_harmonic": 23, "four_phonon_percent_of_heat_carrying_phonons_scattering": 23, "tunnelling_percent_of_conductivity": 4}, "structure": {"cell": {"a": 8.719, "b": 7.549, "c": 7.193}, "sites": [["Hg", "2a", 0, 0.1658, 0], ["Zn", "2a", 0, 0.8273, 0.4953], ["Zn", "4b", 0.2496, 0.335, 0.4935], ["Te", "2a", 0, 0.1617, 0.3906], ["Te", "2a", 0, 0.8155, 0.8617], ["Te", "4b", 0.2388, 0.6594, 0.3604]], "relaxed_in": "r²SCAN+rVV10", "starting_structure": "a calculated one from the Alexandria database"}, "ground_state": {"method": "r²SCAN+rVV10", "program": "dft", "energy_above_hull_meV_per_atom": 9, "magnetic_order": "none"}, "notes_on_the_results": {"notes": ["The conductivity would be 38% higher without four-phonon scattering, and 1% lower in the relaxation-time approximation.", "Our own correction for the longest sound waves, which phono3py's mesh samples poorly, gives 16% of the conductivity.", "Tunnelling isn't calculated again for the mean values without four-phonon scattering, with one isotope of each element and in grains, but is held at 0.11 W/(m K).", "By the fitted force constants, the lowest optical mode at Γ is 26 cm⁻¹, moving the atoms mostly along a, with 60% of its kinetic energy on Hg and 33% on Te (33% on Te3); and the lowest mode of the waves that double the cell, at q = (0, 1/2, 0), is 24 cm⁻¹, moving the atoms mostly along a, with 48% of its kinetic energy on Hg, 41% on Te (27% on Te3) and 12% on Zn. Under 40 cm⁻¹ the fit can be off by tens of cm⁻¹, and can hide a weak instability.", "A separate calculation of its harmonic spectrum, by frozen waves, found no imaginary mode at its own wavevectors."]}, "run_times": {"this_property": ["Drawing of randomly displaced supercells: 2 s on 4 vCPUs (AMD EPYC).", "r²SCAN+rVV10 single point, 90 runs: from 13 s (48 atoms, 4 k-points) to 55 s (80 atoms, 9 k-points) on 16 vCPUs, summing to 41 min.", "r²SCAN DFPT permittivity and Born charges with their ground state (16 atoms, 48 k-points, 180-point k-mesh for the density and further k-points of its own for the field's response): 12 s on one H100 GPU.", "phono3py and FourPhonon, phonon Boltzmann transport with three-phonon scattering and randomly sampled four-phonon processes, after a fit of force constants to given forces (16 atoms, 441 three-phonon q-points): 3.5 min on 16 vCPUs (AMD EPYC).", "Together these used 12 vCPU-hours and 12 s of an H100."]}}